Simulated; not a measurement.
{"formula": "Y3CuO", "space_group": "Cmcm", "property": "electron–phonon coupling and superconductivity", "method": {"name": "An attempt at harmonic phonons and their coupling to the electrons by linear response in r²SCAN, without spin–orbit coupling, and then at the isotropic Eliashberg equations, with an assumed μ* of 0.13, the conventional value (arXiv:cond-mat/9604124), which we take at the phonons' root mean square energy", "program": "dft", "known_error": "In our tests on 39 superconductors it gave 0.3 to 5.5 times the measured transition temperature, and typically 1.3 times, on 20 its λ was typically 1.5 times the value inferred from experiment, and a few metals that hardly superconduct, or don't, got transitions of up to 12 K."}, "notes": ["The DFT code relaxed the crystal again in r²SCAN, where its volume is the same. Linear response gave its harmonic phonons and their coupling to the electrons, on a mesh that stands for a supercell 12 Å wide. The electrons' smearing of 0.4 eV, with which the phonons were calculated, can hide a weak charge-density wave. For the sums over the Fermi surface, the phonons and their coupling were interpolated onto a much denser mesh.", "With an eighth of the points on the mesh for the Fermi surface, λ comes out within 1%, and the transition within 0.1 K. The full mesh's density of states is within 3% of the converged one. The phonons' own mesh wasn't refined. At q = (0, 0, 0.5), q = (0, 1, 0), q = (0.5, 0.5, 0) and q = (0.5, 0.5, 0.5) in the reciprocal axes of the cell that is given, where a distortion would double the primitive cell, the phonons are merely interpolated, so an instability there could be missed."], "caution": "Some of these results are doubtful; see the notes after them.", "values": {"electron_phonon_coupling_lambda": null, "superconducting_temperature_K": null}, "structure": {"cell": {"a": 3.594, "b": 12.058, "c": 9.406}, "sites": [["Y", "4c", 0, 0.0663, 0.25], ["Y", "8f", 0, 0.3713, 0.0639], ["Cu", "4c", 0, 0.751, 0.25], ["O", "4a", 0, 0, 0]], "relaxed_in": "r²SCAN", "starting_structure": "a calculated one from the Alexandria database"}, "ground_state": {"method": "r²SCAN", "program": "dft", "energy_above_hull_meV_per_atom": 40, "magnetic_order": "ferromagnetic", "kind_of_order_is_decided_in_this_method": false}, "notes_on_the_results": {"notes": ["No value is given. The ground state has moments, which a run in PBEsol didn't keep, and this calculation is of the crystal without them.", "The run's numbers follow all the same. They may be far off.", "Coupling: λ = 0.51, with 0.82 states per eV per atom at r²SCAN's Fermi level. The density of states is averaged over much less than 0.1 eV, and a mean over that range differs from it. The phonons that couple have a logarithmic mean of 15.0 meV and a root mean square of 18.0 meV, so λ⟨ω²⟩ = 164 meV². That product goes inversely as the mass of the atoms that move, so it weighs light atoms most, and compares the strength of scattering only between crystals of like masses. The highest phonon is 39.3 meV.", "Phonons under 15.0 meV give half of λ. By wavevector, the 42% of the zone that couples most strongly gives half. The three lowest of the 30 branches give 21%. By the atoms that move, Y gives 0.32, Cu gives 0.13 and O gives 0.05.", "Transition: the isotropic Eliashberg equations give 1.2 K with an assumed repulsion of μ* = 0.13 at the phonons' root mean square energy, 2.0 K with 0.10 and 0.62 K with 0.16. McMillan's formula gives 1.3 K, and Allen and Dynes's 1.4 K.", "The anisotropic equations, which let the gap vary over the Fermi surface as it can in a clean crystal, and follow the density of states away from the Fermi level, give 1.5 K. At a quarter of that temperature, the middle 90% of the states at the Fermi level have gaps of 0.15 to 0.27 meV, a spread of 57% of their mean.", "The coupling makes the electrons 1 + λ = 1.51 times as heavy, and with that their heat capacity over the temperature is γ = 14.49 mJ/(mol K²) per formula unit. The bands alone give a plasma energy of E = 2.5 eV and a Fermi speed of v = 0.24 × 10⁶ m/s, in the mean over directions. Without defects, the London penetration depth is then ħc√(1 + λ)/E = 97 nm. Mitrović's fit gives a superconducting gap of Δ = 0.181 meV for the isotropic transition, and so a coherence length of ħv/(πΔ(1 + λ)) = 189 nm.", "The remaining notes are on the crystal's structure and ground state.", "The magnetic order is undecided, since the lowest states are too close to rank with confidence. DFT often gives a metal weak moments that the real one lacks, so this one's may not be real."]}, "run_times": {"this_property": ["r²SCAN single point, 2 runs (10 atoms): 8 s (81 k-points) and 25 s (432 k-points) on 4 vCPUs (AMD EPYC).", "r²SCAN relaxation (10 atoms, 180 k-points, 3 steps): 8 s on 16 vCPUs (AMD EPYC).", "r²SCAN DFPT electron–phonon coupling with its ground state, Boltzmann resistivity and Eliashberg equations (10 atoms, 270 k-points, 10-point q-mesh, 5,120-point fine k- and q-mesh): 69 min on 60 vCPUs (Intel Xeon).", "Together these used 69 vCPU-hours."]}}